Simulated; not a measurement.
{"formula": "LaNi3Ga", "space_group": "Imma", "property": "plasma frequency and Fermi velocity", "method": {"name": "r²SCAN", "program": "The DFT code and BoltzTraP2 26.3.1", "known_error": "In our tests on 28 metals, its plasma frequencies missed the measured ones by 13% in the median and were mostly too high, most of all in the magnets Fe and FeSn, at 1.7 and 2.6 times the measured."}, "notes": ["BoltzTraP2 interpolated the bands from 4508 irreducible k-points. The sums over the Fermi surface are at 300 K, without spin–orbit coupling. The plasma frequency is Drude's, unscreened. All electrons are taken to have one mean free path λ, which isn't calculated. Correlations that make electrons heavier are left out."], "values": {"plasma_frequency_eV": 2.57, "rms_fermi_velocity_1e5_m_per_s": 2.82, "resistivity_times_mean_free_path_1e-16_ohm_m2": 23.3, "lowest_plasma_frequency_eV": 2.35, "highest_plasma_frequency_eV": 2.83, "resistivity_times_mean_free_path_along_best_axis_1e-16_ohm_m2": 21.0, "resistivity_times_mean_free_path_along_worst_axis_1e-16_ohm_m2": 26.3}, "structure": {"cell": {"a": 4.967, "b": 8.379, "c": 8.076}, "sites": [["La", "4e", 0, 0.25, 0.4487], ["Ni", "4e", 0, 0.25, 0.8337], ["Ni", "8g", 0.25, 0.5225, 0.25], ["Ga", "4a", 0, 0, 0]], "relaxed_in": "r²SCAN", "starting_structure": "a calculated one from the Alexandria database"}, "ground_state": {"method": "r²SCAN", "program": "dft", "energy_above_hull_meV_per_atom": 64, "magnetic_order": "none"}, "notes_on_the_results": {"notes": ["The plasma frequency is 2.83 eV along c, 2.51 along a and 2.35 along b, with a root mean square of 2.57. On their own k-mesh, these sums have 0.53 states per eV and atom at the Fermi level.", "The resistivity times λ is 21.0 × 10⁻¹⁶ Ω m² along c, 23.2 along a and 26.3 along b, with a harmonic mean of 23.3."]}, "run_times": {"this_property": ["r²SCAN single point with band energies, 14 runs (10 atoms, 288 k-points): from 9 s (bands at 89 k-points) to 33 s (bands at 901 k-points) on 16 vCPUs, summing to 5.4 min.", "BoltzTraP2, band interpolation and Boltzmann transport, 4 runs (10 atoms): from 3 s (7 bands, 89 irreducible k-points) to 11 s (6 bands, 1,408 irreducible k-points) on 4 vCPUs (AMD EPYC), summing to 20 s.", "BoltzTraP2, band interpolation and Boltzmann transport (10 atoms, 6 bands, 4,508 irreducible k-points): 64 s on 32 vCPUs (Intel Xeon).", "Together these used 2.0 vCPU-hours."]}}